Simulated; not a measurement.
{"material": "amorphous Y₀.₈Sc₀.₂O₁.₀₉N₀.₂₇ on GaN", "family": "amorphous insulators on GaN and silicon carbide", "design": {"channel": "GaN", "host": "Y", "guest": "Sc", "share": 0.2, "nitrogen": 0.2}, "what": "one periodic stack of amorphous Y₀.₈Sc₀.₂O₁.₀₉N₀.₂₇ and GaN(0001), with two interfaces", "formula": "Ga120Sc9Y36H18N133O57", "method": "Quenched from the melt with the learned potential PET-MAD, and partly relaxed in r²SCAN with the channel's inner planes held. The barriers use this stack's line-up, HSE06 edges for the channel, and dielectric-dependent PBE0 edges for the vibrating glass. The channel is two mirrored halves, whose backs are capped with hydrogen and face each other across a gap.", "check_against_measurements": {"summary": "Barriers for holes were compared with 18 photoemission values from three groups, mostly of simple oxides on GaN. A change of insulator within one group's values was 0.63 eV off, against 1.03 eV for predicting no change, but among the metal oxides alone it was hardly better than predicting no change. Barriers for electrons failed the same check (1.6 eV off, no better than no change), and oxynitrides, the interface's own dipole and the other properties are unchecked.", "properties": {"barrier for holes": {"bar": "missed, with an error in a change of 0.63 eV, where 0.5 was allowed and predicting no change gives 1.03", "least_change_taken_as_resolved": "0.65 eV"}}, "failed": {"barrier for electrons": "an error in a change of 1.63 eV, against a bar of 0.50 and 1.60 for predicting no change"}}, "known_limit": "Against 12 measured cases on GaN and SiC, ten of this method's conduction edges were within about 0.8 eV, as often high as low. MgO's was about 3 eV too low, and that of an oxide of Al and Ti 1.5 eV too high. So a change in the barrier for electrons between insulators was no better than predicting none.", "caveats": ["By our own rule, a cell is partly crystallised if its cations' strongest Bragg peak is over half a perfect crystal's. Glassy ones have 0.15 to 0.4 of it, and some lie between.", "The hybrid's gaps of these glasses can miss those of real films by about 2 eV either way. Silica's is 9.9 eV against a measured 8.9 (Afanas'ev and Stesmans, 2000), and MgO's barriers on GaN are 2.3 eV for holes and 0.1 for electrons, against a measured 1.2 and 2.8 (Supardan and colleagues, 2019)."], "quench_ps": 13.8, "partly_crystallised": false, "strongest_bragg_peak_of_the_cations": 0.307, "barriers_ev": {"electrons": 1.353, "holes": -0.498}, "r2scan_gap_at_one_k_point_ev": 1.323, "largest_force_left_ev_angstrom": 0.185, "structure_from_learned_potential": {"lattice_angstrom": [[9.567, 5.524, 0.0], [-9.567, 5.524, 0.0], [0.0, 0.0, 47.299]], "sites_fractional": [["Ga", 0.9981, 0.5016, 0.5843], ["Ga", 0.165, 0.8353, 0.5964], ["Ga", 0.9951, 0.9921, 0.5955], ["Ga", 0.1657, 0.3277, 0.5916], ["Ga", 0.325, 0.6604, 0.591], ["Ga", 0.3294, 0.1662, 0.5951], ["Ga", 0.4996, 0.5095, 0.5988], ["Ga", 0.6634, 0.8368, 0.5921], ["Ga", 0.4948, 0.9989, 0.5927], ["Ga", 0.6594, 0.3303, 0.5981], ["Ga", 0.8334, 0.6668, 0.5952], ["Ga", 0.8297, 0.1658, 0.5852], ["N", 0.1625, 0.6703, 0.5785], ["N", 0.329, 0.9999, 0.5802], ["N", 0.1609, 0.1582, 0.5797], ["N", 0.3318, 0.4966, 0.5794], ["N", 0.4936, 0.831, 0.579], ["N", 0.4976, 0.3375, 0.5823], ["N", 0.6679, 0.6692, 0.5808], ["N", 0.8342, 0.0012, 0.5792], ["N", 0.6631, 0.1675, 0.5797], ["N", 0.827, 0.4962, 0.5807], ["N", 0.9984, 0.8294, 0.5803], ["N", 0.9984, 0.3337, 0.5784], ["Ga", 0.1687, 0.6704, 0.5371], ["Ga", 0.3318, 0.0002, 0.5389], ["Ga", 0.1663, 0.1642, 0.5386], ["Ga", 0.335, 0.4996, 0.5384], ["Ga", 0.4997, 0.8335, 0.538], ["Ga", 0.4989, 0.3344, 0.5403], ["Ga", 0.666, 0.6656, 0.5393], ["Ga", 0.8342, 0.9979, 0.5374], ["Ga", 0.6638, 0.1672, 0.5378], ["Ga", 0.8292, 0.4996, 0.5381], ["Ga", 0.0001, 0.8326, 0.5391], ["Ga", 0.0016, 0.3332, 0.5361], ["N", 0.0, 0.5, 0.5248], ["N", 0.1667, 0.8333, 0.5248], ["N", 0.0, 0.0, 0.5248], ["N", 0.1667, 0.3333, 0.5248], ["N", 0.3333, 0.6667, 0.5248], ["N", 0.3333, 0.1667, 0.5248], ["N", 0.5, 0.5, 0.5248], ["N", 0.6667, 0.8333, 0.5248], ["N", 0.5, 0.0, 0.5248], ["N", 0.6667, 0.3333, 0.5248], ["N", 0.8333, 0.6667, 0.5248], ["N", 0.8333, 0.1667, 0.5248], ["Ga", 0.0, 0.5, 0.4834], ["Ga", 0.1667, 0.8333, 0.4834], ["Ga", 0.0, 0.0, 0.4834], ["Ga", 0.1667, 0.3333, 0.4834], ["Ga", 0.3333, 0.6667, 0.4834], ["Ga", 0.3333, 0.1667, 0.4834], ["Ga", 0.5, 0.5, 0.4834], ["Ga", 0.6667, 0.8333, 0.4834], ["Ga", 0.5, 0.0, 0.4834], ["Ga", 0.6667, 0.3333, 0.4834], ["Ga", 0.8333, 0.6667, 0.4834], ["Ga", 0.8333, 0.1667, 0.4834], ["N", 0.1667, 0.6667, 0.4698], ["N", 0.3333, 1.0, 0.4698], ["N", 0.1667, 0.1667, 0.4698], ["N", 0.3333, 0.5, 0.4698], ["N", 0.5, 0.8333, 0.4698], ["N", 0.5, 0.3333, 0.4698], ["N", 0.6667, 0.6667, 0.4698], ["N", 0.8333, 1.0, 0.4698], ["N", 0.6667, 0.1667, 0.4698], ["N", 0.8333, 0.5, 0.4698], ["N", 0.0, 0.8333, 0.4698], ["N", 1.0, 0.3333, 0.4698], ["Ga", 0.1667, 0.6667, 0.4285], ["Ga", 0.3333, 1.0, 0.4285], ["Ga", 0.1667, 0.1667, 0.4285], ["Ga", 0.3333, 0.5, 0.4285], ["Ga", 0.5, 0.8333, 0.4285], ["Ga", 0.5, 0.3333, 0.4285], ["Ga", 0.6667, 0.6667, 0.4285], ["Ga", 0.8333, 1.0, 0.4285], ["Ga", 0.6667, 0.1667, 0.4285], ["Ga", 0.8333, 0.5, 0.4285], ["Ga", 0.0, 0.8333, 0.4285], ["Ga", 1.0, 0.3333, 0.4285], ["N", 0.0, 0.5, 0.4149], ["N", 0.1667, 0.8333, 0.4149], ["N", 0.0, 0.0, 0.4149], ["N", 0.1667, 0.3333, 0.4149], ["N", 0.3333, 0.6667, 0.4149], ["N", 0.3333, 0.1667, 0.4149], ["N", 0.5, 0.5, 0.4149], ["N", 0.6667, 0.8333, 0.4149], ["N", 0.5, 0.0, 0.4149], ["N", 0.6667, 0.3333, 0.4149], ["N", 0.8333, 0.6667, 0.4149], ["N", 0.8333, 0.1667, 0.4149], ["Ga", 0.0, 0.5, 0.3736], ["Ga", 0.1667, 0.8333, 0.3736], ["Ga", 0.0, 0.0, 0.3736], ["Ga", 0.1667, 0.3333, 0.3736], ["Ga", 0.3333, 0.6667, 0.3736], ["Ga", 0.3333, 0.1667, 0.3736], ["Ga", 0.5, 0.5, 0.3736], ["Ga", 0.6667, 0.8333, 0.3736], ["Ga", 0.5, 0.0, 0.3736], ["Ga", 0.6667, 0.3333, 0.3736], ["Ga", 0.8333, 0.6667, 0.3736], ["Ga", 0.8333, 0.1667, 0.3736], ["N", 0.1667, 0.6667, 0.36], ["N", 0.3333, 1.0, 0.36], ["N", 0.1667, 0.1667, 0.36], ["N", 0.3333, 0.5, 0.36], ["N", 0.5, 0.8333, 0.36], ["N", 0.5, 0.3333, 0.36], ["N", 0.6667, 0.6667, 0.36], ["N", 0.8333, 1.0, 0.36], ["N", 0.6667, 0.1667, 0.36], ["N", 0.8333, 0.5, 0.36], ["N", 0.0, 0.8333, 0.36], ["N", 1.0, 0.3333, 0.36], ["H", 0.3333, 1.0, 0.3385], ["H", 0.1667, 0.1667, 0.3385], ["H", 0.3333, 0.5, 0.3385], ["H", 0.5, 0.8333, 0.3385], ["H", 0.6667, 0.6667, 0.3385], ["H", 0.6667, 0.1667, 0.3385], ["H", 0.8333, 0.5, 0.3385], ["H", 0.0, 0.8333, 0.3385], ["H", 1.0, 0.3333, 0.3385], ["Ga", 0.0051, 0.4976, 0.0003], ["Ga", 0.1593, 0.8261, 0.9942], ["Ga", 0.0064, 0.0009, 0.9989], ["Ga", 0.1849, 0.3333, 0.0016], ["Ga", 0.34, 0.6647, 0.9968], ["Ga", 0.3355, 0.1823, 0.0003], ["Ga", 0.4862, 0.4765, 0.0018], ["Ga", 0.6712, 0.8433, 0.9995], ["Ga", 0.504, 0.0063, 0.0052], ["Ga", 0.6827, 0.3588, 0.0004], ["Ga", 0.8127, 0.6446, 0.9997], ["Ga", 0.8486, 0.1676, 0.9983], ["N", 0.1742, 0.6705, 0.0107], ["N", 0.3299, 0.0024, 0.0084], ["N", 0.1646, 0.16, 0.0159], ["N", 0.3365, 0.5052, 0.0155], ["N", 0.4997, 0.8373, 0.0133], ["N", 0.5082, 0.3271, 0.0167], ["N", 0.6546, 0.6621, 0.0126], ["N", 0.8401, 0.0007, 0.0143], ["N", 0.6768, 0.1761, 0.0098], ["N", 0.8474, 0.5043, 0.0168], ["N", 0.9919, 0.8232, 0.0101], ["N", 0.0128, 0.3348, 0.0131], ["Ga", 0.1681, 0.6673, 0.0533], ["Ga", 0.3306, 0.9999, 0.0544], ["Ga", 0.1652, 0.1656, 0.0561], ["Ga", 0.3335, 0.5012, 0.0557], ["Ga", 0.4996, 0.8312, 0.055], ["Ga", 0.5011, 0.3329, 0.0566], ["Ga", 0.6651, 0.6663, 0.0544], ["Ga", 0.8348, 0.0001, 0.0549], ["Ga", 0.6703, 0.1703, 0.0545], ["Ga", 0.8353, 0.5009, 0.0564], ["Ga", 0.9985, 0.8315, 0.0532], ["Ga", 0.0021, 0.334, 0.0545], ["N", 0.0, 0.5, 0.0684], ["N", 0.1667, 0.8333, 0.0684], ["N", 0.0, 0.0, 0.0684], ["N", 0.1667, 0.3333, 0.0684], ["N", 0.3333, 0.6667, 0.0684], ["N", 0.3333, 0.1667, 0.0684], ["N", 0.5, 0.5, 0.0684], ["N", 0.6667, 0.8333, 0.0684], ["N", 0.5, 0.0, 0.0684], ["N", 0.6667, 0.3333, 0.0684], ["N", 0.8333, 0.6667, 0.0684], ["N", 0.8333, 0.1667, 0.0684], ["Ga", 0.0, 0.5, 0.1098], ["Ga", 0.1667, 0.8333, 0.1098], ["Ga", 0.0, 0.0, 0.1098], ["Ga", 0.1667, 0.3333, 0.1098], ["Ga", 0.3333, 0.6667, 0.1098], ["Ga", 0.3333, 0.1667, 0.1098], ["Ga", 0.5, 0.5, 0.1098], ["Ga", 0.6667, 0.8333, 0.1098], ["Ga", 0.5, 0.0, 0.1098], ["Ga", 0.6667, 0.3333, 0.1098], ["Ga", 0.8333, 0.6667, 0.1098], ["Ga", 0.8333, 0.1667, 0.1098], ["N", 0.1667, 0.6667, 0.1234], ["N", 0.3333, 1.0, 0.1234], ["N", 0.1667, 0.1667, 0.1234], ["N", 0.3333, 0.5, 0.1234], ["N", 0.5, 0.8333, 0.1234], ["N", 0.5, 0.3333, 0.1234], ["N", 0.6667, 0.6667, 0.1234], ["N", 0.8333, 1.0, 0.1234], ["N", 0.6667, 0.1667, 0.1234], ["N", 0.8333, 0.5, 0.1234], ["N", 0.0, 0.8333, 0.1234], ["N", 1.0, 0.3333, 0.1234], ["Ga", 0.1667, 0.6667, 0.1647], ["Ga", 0.3333, 1.0, 0.1647], ["Ga", 0.1667, 0.1667, 0.1647], ["Ga", 0.3333, 0.5, 0.1647], ["Ga", 0.5, 0.8333, 0.1647], ["Ga", 0.5, 0.3333, 0.1647], ["Ga", 0.6667, 0.6667, 0.1647], ["Ga", 0.8333, 1.0, 0.1647], ["Ga", 0.6667, 0.1667, 0.1647], ["Ga", 0.8333, 0.5, 0.1647], ["Ga", 0.0, 0.8333, 0.1647], ["Ga", 1.0, 0.3333, 0.1647], ["N", 0.0, 0.5, 0.1783], ["N", 0.1667, 0.8333, 0.1783], ["N", 0.0, 0.0, 0.1783], ["N", 0.1667, 0.3333, 0.1783], ["N", 0.3333, 0.6667, 0.1783], ["N", 0.3333, 0.1667, 0.1783], ["N", 0.5, 0.5, 0.1783], ["N", 0.6667, 0.8333, 0.1783], ["N", 0.5, 0.0, 0.1783], ["N", 0.6667, 0.3333, 0.1783], ["N", 0.8333, 0.6667, 0.1783], ["N", 0.8333, 0.1667, 0.1783], ["Ga", 0.0, 0.5, 0.2196], ["Ga", 0.1667, 0.8333, 0.2196], ["Ga", 0.0, 0.0, 0.2196], ["Ga", 0.1667, 0.3333, 0.2196], ["Ga", 0.3333, 0.6667, 0.2196], ["Ga", 0.3333, 0.1667, 0.2196], ["Ga", 0.5, 0.5, 0.2196], ["Ga", 0.6667, 0.8333, 0.2196], ["Ga", 0.5, 0.0, 0.2196], ["Ga", 0.6667, 0.3333, 0.2196], ["Ga", 0.8333, 0.6667, 0.2196], ["Ga", 0.8333, 0.1667, 0.2196], ["N", 0.1667, 0.6667, 0.2332], ["N", 0.3333, 1.0, 0.2332], ["N", 0.1667, 0.1667, 0.2332], ["N", 0.3333, 0.5, 0.2332], ["N", 0.5, 0.8333, 0.2332], ["N", 0.5, 0.3333, 0.2332], ["N", 0.6667, 0.6667, 0.2332], ["N", 0.8333, 1.0, 0.2332], ["N", 0.6667, 0.1667, 0.2332], ["N", 0.8333, 0.5, 0.2332], ["N", 0.0, 0.8333, 0.2332], ["N", 1.0, 0.3333, 0.2332], ["H", 0.3333, 1.0, 0.2547], ["H", 0.1667, 0.1667, 0.2547], ["H", 0.3333, 0.5, 0.2547], ["H", 0.5, 0.8333, 0.2547], ["H", 0.6667, 0.6667, 0.2547], ["H", 0.6667, 0.1667, 0.2547], ["H", 0.8333, 0.5, 0.2547], ["H", 0.0, 0.8333, 0.2547], ["H", 1.0, 0.3333, 0.2547], ["O", 0.4011, 0.1949, 0.8211], ["Y", 0.7224, 0.2073, 0.8355], ["Y", 0.4705, 0.3479, 0.6597], ["O", 0.6184, 0.4206, 0.9032], ["Y", 0.0881, 0.2962, 0.7769], ["O", 0.8319, 0.4303, 0.8217], ["O", 0.9993, 0.0215, 0.85], ["O", 0.489, 0.9973, 0.6312], ["O", 0.2848, 0.6429, 0.6285], ["Y", 0.8955, 0.4712, 0.7749], ["N", 0.3444, 0.3314, 0.9729], ["O", 0.834, 0.7828, 0.8094], ["Y", 0.8037, 0.9377, 0.7092], ["O", 0.8546, 0.0682, 0.9066], ["O", 0.9688, 0.956, 0.6335], ["Y", 0.3273, 0.4824, 0.8372], ["O", 0.5755, 0.1048, 0.8003], ["N", 0.2796, 0.3281, 0.6862], ["Y", 0.9343, 0.6282, 0.9375], ["O", 0.9366, 0.1399, 0.691], ["O", 0.3281, 0.8159, 0.8115], ["N", 0.8781, 0.6415, 0.8618], ["O", 0.6411, 0.9582, 0.8556], ["Y", 0.928, 0.3148, 0.9306], ["Y", 0.9769, 0.8731, 0.7708], ["N", 0.8772, 0.1653, 0.8039], ["N", 0.5077, 0.5483, 0.6386], ["Y", 0.4624, 0.8382, 0.7186], ["Y", 0.2219, 0.4744, 0.6586], ["Sc", 0.0056, 0.8116, 0.6644], ["O", 0.4725, 0.1821, 0.6879], ["O", 0.366, 0.6358, 0.9592], ["Sc", 0.1123, 0.6724, 0.7271], ["Y", 0.7271, 0.556, 0.8228], ["O", 0.7541, 0.324, 0.6932], ["Y", 0.6356, 0.0369, 0.9007], ["O", 0.6933, 0.2118, 0.9297], ["Y", 0.8063, 0.6327, 0.7199], ["O", 0.0588, 0.0345, 0.9597], ["Y", 0.0923, 0.1392, 0.6599], ["O", 0.9079, 0.3027, 0.8708], ["Sc", 0.6232, 0.7067, 0.7747], ["O", 0.1341, 0.8032, 0.9543], ["O", 0.6652, 0.5034, 0.7774], ["Y", 0.4079, 0.5121, 0.7153], ["Y", 0.0088, 0.5251, 0.8613], ["O", 0.757, 0.2977, 0.7484], ["Y", 0.2364, 0.1605, 0.7217], ["O", 0.3168, 0.1624, 0.6347], ["Y", 0.6276, 0.1444, 0.6644], ["Y", 0.0293, 0.8433, 0.8448], ["O", 0.1605, 0.4874, 0.8097], ["Y", 0.4589, 0.7974, 0.6522], ["O", 0.4183, 0.1772, 0.7514], ["O", 0.1322, 0.3001, 0.6288], ["O", 0.1379, 0.3255, 0.9171], ["O", 0.8392, 0.658, 0.6348], ["Sc", 0.2049, 0.1416, 0.8275], ["O", 0.409, 0.8618, 0.9063], ["O", 0.3235, 0.636, 0.6931], ["O", 0.1658, 0.8408, 0.6355], ["Y", 0.3597, 0.0004, 0.7873], ["Y", 0.5837, 0.6466, 0.9485], ["O", 0.2154, 0.894, 0.87], ["Sc", 0.5927, 0.2818, 0.7224], ["O", 0.4255, 0.9305, 0.6819], ["O", 0.604, 0.7971, 0.6861], ["O", 0.301, 0.8221, 0.7502], ["O", 0.2504, 0.2758, 0.8618], ["Y", 0.8714, 0.4858, 0.6585], ["N", 0.6825, 0.861, 0.9605], ["Y", 0.3917, 0.8571, 0.8548], ["O", 0.904, 0.1646, 0.9622], ["Y", 0.565, 0.3022, 0.9396], ["O", 0.4992, 0.6241, 0.9069], ["N", 0.6646, 0.3221, 0.6374], ["N", 0.9809, 0.6465, 0.6927], ["O", 0.0105, 0.4118, 0.669], ["Y", 0.7094, 0.0895, 0.7705], ["Sc", 0.864, 0.9657, 0.941], ["Y", 0.4387, 0.3499, 0.7819], ["O", 0.3035, 0.3617, 0.7494], ["O", 0.8113, 0.7428, 0.9256], ["Sc", 0.2157, 0.2174, 0.94], ["O", 0.6717, 0.0183, 0.7264], ["Sc", 0.6953, 0.7249, 0.6514], ["O", 0.6625, 0.8624, 0.6303], ["Y", 0.2982, 0.6527, 0.7804], ["O", 0.05, 0.0832, 0.7507], ["N", 0.0755, 0.4759, 0.7481], ["Y", 0.9354, 0.3213, 0.7104], ["Y", 0.2977, 0.6144, 0.9137], ["O", 0.0447, 0.5563, 0.908], ["O", 0.4657, 0.5739, 0.8012], ["O", 0.9614, 0.4729, 0.9625], ["Y", 0.7909, 0.9554, 0.825], ["O", 0.1462, 0.9575, 0.8043], ["N", 0.3456, 0.1606, 0.919], ["Y", 0.4537, 0.2683, 0.8727], ["O", 0.4677, 0.6794, 0.7485], ["O", 0.5544, 0.1376, 0.8699], ["Sc", 0.3074, 0.0025, 0.6613], ["O", 0.2705, 0.6204, 0.8653], ["Y", 0.6863, 0.6213, 0.887], ["Y", 0.2596, 0.9323, 0.9155], ["O", 0.6509, 0.8822, 0.7892], ["N", 0.973, 0.6809, 0.7546], ["O", 0.8278, 0.7783, 0.6853], ["N", 0.7027, 0.501, 0.9684], ["O", 0.5867, 0.4576, 0.7103], ["N", 0.1499, 0.9946, 0.6857], ["Y", 0.0297, 0.1992, 0.8776], ["O", 0.5479, 0.4857, 0.8511], ["O", 0.2393, 0.2964, 0.8049], ["O", 0.7821, 0.7921, 0.7447]]}, "structure_after_r2scan": {"lattice_angstrom": [[9.567, 5.524, 0.0], [-9.567, 5.524, 0.0], [0.0, 0.0, 47.299]], "sites_fractional": [["Ga", 0.9982, 0.5013, 0.5851], ["Ga", 0.1638, 0.8342, 0.5962], ["Ga", 0.9944, 0.9913, 0.5957], ["Ga", 0.1652, 0.3267, 0.592], ["Ga", 0.3245, 0.6593, 0.5911], ["Ga", 0.3293, 0.1658, 0.5948], ["Ga", 0.5001, 0.5096, 0.5989], ["Ga", 0.6633, 0.8361, 0.5924], ["Ga", 0.4944, 0.9979, 0.5931], ["Ga", 0.6582, 0.328, 0.5986], ["Ga", 0.8332, 0.6666, 0.5959], ["Ga", 0.83, 0.1655, 0.5863], ["N", 0.1625, 0.6698, 0.5785], ["N", 0.3287, 0.9991, 0.5802], ["N", 0.1603, 0.1577, 0.5797], ["N", 0.331, 0.4955, 0.5795], ["N", 0.4932, 0.8301, 0.5791], ["N", 0.4975, 0.3368, 0.5821], ["N", 0.6683, 0.6692, 0.5808], ["N", 0.8337, 0.0007, 0.5792], ["N", 0.6629, 0.1659, 0.5798], ["N", 0.827, 0.4961, 0.581], ["N", 0.9976, 0.8287, 0.5803], ["N", 0.9983, 0.3333, 0.5785], ["Ga", 0.1684, 0.6702, 0.5374], ["Ga", 0.3318, 0.0001, 0.5391], ["Ga", 0.1662, 0.1641, 0.5389], ["Ga", 0.3349, 0.4993, 0.5387], ["Ga", 0.4995, 0.8335, 0.5383], ["Ga", 0.499, 0.3345, 0.5405], ["Ga", 0.6663, 0.6657, 0.5396], ["Ga", 0.8342, 0.9981, 0.5378], ["Ga", 0.6639, 0.1671, 0.5382], ["Ga", 0.8291, 0.4996, 0.5386], ["Ga", 0.9999, 0.8324, 0.5394], ["Ga", 0.0014, 0.3331, 0.5365], ["N", 0.0, 0.5, 0.5248], ["N", 0.1667, 0.8333, 0.5248], ["N", 0.0, 0.0, 0.5248], ["N", 0.1667, 0.3333, 0.5248], ["N", 0.3333, 0.6667, 0.5248], ["N", 0.3333, 0.1667, 0.5248], ["N", 0.5, 0.5, 0.5248], ["N", 0.6667, 0.8333, 0.5248], ["N", 0.5, 0.0, 0.5248], ["N", 0.6667, 0.3333, 0.5248], ["N", 0.8333, 0.6667, 0.5248], ["N", 0.8333, 0.1667, 0.5248], ["Ga", 0.0, 0.5, 0.4834], ["Ga", 0.1667, 0.8333, 0.4834], ["Ga", 0.0, 0.0, 0.4834], ["Ga", 0.1667, 0.3333, 0.4834], ["Ga", 0.3333, 0.6667, 0.4834], ["Ga", 0.3333, 0.1667, 0.4834], ["Ga", 0.5, 0.5, 0.4834], ["Ga", 0.6667, 0.8333, 0.4834], ["Ga", 0.5, 0.0, 0.4834], ["Ga", 0.6667, 0.3333, 0.4834], ["Ga", 0.8333, 0.6667, 0.4834], ["Ga", 0.8333, 0.1667, 0.4834], ["N", 0.1667, 0.6667, 0.4698], ["N", 0.3333, 1.0, 0.4698], ["N", 0.1667, 0.1667, 0.4698], ["N", 0.3333, 0.5, 0.4698], ["N", 0.5, 0.8333, 0.4698], ["N", 0.5, 0.3333, 0.4698], ["N", 0.6667, 0.6667, 0.4698], ["N", 0.8333, 1.0, 0.4698], ["N", 0.6667, 0.1667, 0.4698], ["N", 0.8333, 0.5, 0.4698], ["N", 0.0, 0.8333, 0.4698], ["N", 1.0, 0.3333, 0.4698], ["Ga", 0.1667, 0.6667, 0.4285], ["Ga", 0.3333, 1.0, 0.4285], ["Ga", 0.1667, 0.1667, 0.4285], ["Ga", 0.3333, 0.5, 0.4285], ["Ga", 0.5, 0.8333, 0.4285], ["Ga", 0.5, 0.3333, 0.4285], ["Ga", 0.6667, 0.6667, 0.4285], ["Ga", 0.8333, 1.0, 0.4285], ["Ga", 0.6667, 0.1667, 0.4285], ["Ga", 0.8333, 0.5, 0.4285], ["Ga", 0.0, 0.8333, 0.4285], ["Ga", 1.0, 0.3333, 0.4285], ["N", 0.0, 0.5, 0.4149], ["N", 0.1667, 0.8333, 0.4149], ["N", 0.0, 0.0, 0.4149], ["N", 0.1667, 0.3333, 0.4149], ["N", 0.3333, 0.6667, 0.4149], ["N", 0.3333, 0.1667, 0.4149], ["N", 0.5, 0.5, 0.4149], ["N", 0.6667, 0.8333, 0.4149], ["N", 0.5, 0.0, 0.4149], ["N", 0.6667, 0.3333, 0.4149], ["N", 0.8333, 0.6667, 0.4149], ["N", 0.8333, 0.1667, 0.4149], ["Ga", 0.0, 0.5, 0.3736], ["Ga", 0.1667, 0.8333, 0.3736], ["Ga", 0.0, 0.0, 0.3736], ["Ga", 0.1667, 0.3333, 0.3736], ["Ga", 0.3333, 0.6667, 0.3736], ["Ga", 0.3333, 0.1667, 0.3736], ["Ga", 0.5, 0.5, 0.3736], ["Ga", 0.6667, 0.8333, 0.3736], ["Ga", 0.5, 0.0, 0.3736], ["Ga", 0.6667, 0.3333, 0.3736], ["Ga", 0.8333, 0.6667, 0.3736], ["Ga", 0.8333, 0.1667, 0.3736], ["N", 0.1667, 0.6667, 0.36], ["N", 0.3333, 1.0, 0.36], ["N", 0.1667, 0.1667, 0.36], ["N", 0.3333, 0.5, 0.36], ["N", 0.5, 0.8333, 0.36], ["N", 0.5, 0.3333, 0.36], ["N", 0.6667, 0.6667, 0.36], ["N", 0.8333, 1.0, 0.36], ["N", 0.6667, 0.1667, 0.36], ["N", 0.8333, 0.5, 0.36], ["N", 0.0, 0.8333, 0.36], ["N", 1.0, 0.3333, 0.36], ["H", 0.3333, 1.0, 0.3385], ["H", 0.1667, 0.1667, 0.3385], ["H", 0.3333, 0.5, 0.3385], ["H", 0.5, 0.8333, 0.3385], ["H", 0.6667, 0.6667, 0.3385], ["H", 0.6667, 0.1667, 0.3385], ["H", 0.8333, 0.5, 0.3385], ["H", 0.0, 0.8333, 0.3385], ["H", 1.0, 0.3333, 0.3385], ["Ga", 0.0047, 0.4994, 0.9999], ["Ga", 0.1602, 0.8275, 0.994], ["Ga", 0.0074, 0.0023, 0.9988], ["Ga", 0.1854, 0.335, 0.0012], ["Ga", 0.3406, 0.6657, 0.9967], ["Ga", 0.3363, 0.1844, 0.0001], ["Ga", 0.4871, 0.4784, 0.001], ["Ga", 0.6716, 0.8446, 0.9993], ["Ga", 0.5046, 0.0066, 0.0049], ["Ga", 0.6822, 0.3599, 0.9997], ["Ga", 0.8125, 0.6453, 0.9992], ["Ga", 0.8486, 0.1695, 0.998], ["N", 0.1745, 0.6717, 0.0106], ["N", 0.3308, 0.004, 0.0085], ["N", 0.1656, 0.1618, 0.0158], ["N", 0.3372, 0.506, 0.0154], ["N", 0.5, 0.838, 0.0135], ["N", 0.5088, 0.3292, 0.0165], ["N", 0.6554, 0.6635, 0.0125], ["N", 0.8415, 0.0031, 0.0141], ["N", 0.6768, 0.1773, 0.0099], ["N", 0.8468, 0.5051, 0.0166], ["N", 0.9928, 0.8244, 0.01], ["N", 0.0133, 0.3368, 0.0128], ["Ga", 0.1682, 0.6675, 0.053], ["Ga", 0.3306, 0.0001, 0.0541], ["Ga", 0.1653, 0.1659, 0.0559], ["Ga", 0.3336, 0.5012, 0.0555], ["Ga", 0.4994, 0.8313, 0.0549], ["Ga", 0.5013, 0.3332, 0.0563], ["Ga", 0.6649, 0.6662, 0.0541], ["Ga", 0.835, 0.0004, 0.0546], ["Ga", 0.6704, 0.1707, 0.0542], ["Ga", 0.8352, 0.501, 0.0562], ["Ga", 0.9983, 0.8314, 0.053], ["Ga", 0.0024, 0.3344, 0.0542], ["N", 0.0, 0.5, 0.0684], ["N", 0.1667, 0.8333, 0.0684], ["N", 0.0, 0.0, 0.0684], ["N", 0.1667, 0.3333, 0.0684], ["N", 0.3333, 0.6667, 0.0684], ["N", 0.3333, 0.1667, 0.0684], ["N", 0.5, 0.5, 0.0684], ["N", 0.6667, 0.8333, 0.0684], ["N", 0.5, 0.0, 0.0684], ["N", 0.6667, 0.3333, 0.0684], ["N", 0.8333, 0.6667, 0.0684], ["N", 0.8333, 0.1667, 0.0684], ["Ga", 0.0, 0.5, 0.1098], ["Ga", 0.1667, 0.8333, 0.1098], ["Ga", 0.0, 0.0, 0.1098], ["Ga", 0.1667, 0.3333, 0.1098], ["Ga", 0.3333, 0.6667, 0.1098], ["Ga", 0.3333, 0.1667, 0.1098], ["Ga", 0.5, 0.5, 0.1098], ["Ga", 0.6667, 0.8333, 0.1098], ["Ga", 0.5, 0.0, 0.1098], ["Ga", 0.6667, 0.3333, 0.1098], ["Ga", 0.8333, 0.6667, 0.1098], ["Ga", 0.8333, 0.1667, 0.1098], ["N", 0.1667, 0.6667, 0.1234], ["N", 0.3333, 1.0, 0.1234], ["N", 0.1667, 0.1667, 0.1234], ["N", 0.3333, 0.5, 0.1234], ["N", 0.5, 0.8333, 0.1234], ["N", 0.5, 0.3333, 0.1234], ["N", 0.6667, 0.6667, 0.1234], ["N", 0.8333, 1.0, 0.1234], ["N", 0.6667, 0.1667, 0.1234], ["N", 0.8333, 0.5, 0.1234], ["N", 0.0, 0.8333, 0.1234], ["N", 1.0, 0.3333, 0.1234], ["Ga", 0.1667, 0.6667, 0.1647], ["Ga", 0.3333, 1.0, 0.1647], ["Ga", 0.1667, 0.1667, 0.1647], ["Ga", 0.3333, 0.5, 0.1647], ["Ga", 0.5, 0.8333, 0.1647], ["Ga", 0.5, 0.3333, 0.1647], ["Ga", 0.6667, 0.6667, 0.1647], ["Ga", 0.8333, 1.0, 0.1647], ["Ga", 0.6667, 0.1667, 0.1647], ["Ga", 0.8333, 0.5, 0.1647], ["Ga", 0.0, 0.8333, 0.1647], ["Ga", 1.0, 0.3333, 0.1647], ["N", 0.0, 0.5, 0.1783], ["N", 0.1667, 0.8333, 0.1783], ["N", 0.0, 0.0, 0.1783], ["N", 0.1667, 0.3333, 0.1783], ["N", 0.3333, 0.6667, 0.1783], ["N", 0.3333, 0.1667, 0.1783], ["N", 0.5, 0.5, 0.1783], ["N", 0.6667, 0.8333, 0.1783], ["N", 0.5, 0.0, 0.1783], ["N", 0.6667, 0.3333, 0.1783], ["N", 0.8333, 0.6667, 0.1783], ["N", 0.8333, 0.1667, 0.1783], ["Ga", 0.0, 0.5, 0.2196], ["Ga", 0.1667, 0.8333, 0.2196], ["Ga", 0.0, 0.0, 0.2196], ["Ga", 0.1667, 0.3333, 0.2196], ["Ga", 0.3333, 0.6667, 0.2196], ["Ga", 0.3333, 0.1667, 0.2196], ["Ga", 0.5, 0.5, 0.2196], ["Ga", 0.6667, 0.8333, 0.2196], ["Ga", 0.5, 0.0, 0.2196], ["Ga", 0.6667, 0.3333, 0.2196], ["Ga", 0.8333, 0.6667, 0.2196], ["Ga", 0.8333, 0.1667, 0.2196], ["N", 0.1667, 0.6667, 0.2332], ["N", 0.3333, 1.0, 0.2332], ["N", 0.1667, 0.1667, 0.2332], ["N", 0.3333, 0.5, 0.2332], ["N", 0.5, 0.8333, 0.2332], ["N", 0.5, 0.3333, 0.2332], ["N", 0.6667, 0.6667, 0.2332], ["N", 0.8333, 1.0, 0.2332], ["N", 0.6667, 0.1667, 0.2332], ["N", 0.8333, 0.5, 0.2332], ["N", 0.0, 0.8333, 0.2332], ["N", 1.0, 0.3333, 0.2332], ["H", 0.3333, 1.0, 0.2547], ["H", 0.1667, 0.1667, 0.2547], ["H", 0.3333, 0.5, 0.2547], ["H", 0.5, 0.8333, 0.2547], ["H", 0.6667, 0.6667, 0.2547], ["H", 0.6667, 0.1667, 0.2547], ["H", 0.8333, 0.5, 0.2547], ["H", 0.0, 0.8333, 0.2547], ["H", 1.0, 0.3333, 0.2547], ["O", 0.3905, 0.2055, 0.8209], ["Y", 0.7124, 0.2098, 0.8362], ["Y", 0.4677, 0.3459, 0.6594], ["O", 0.6115, 0.4321, 0.9017], ["Y", 0.0915, 0.2767, 0.769], ["O", 0.8164, 0.4276, 0.8222], ["O", 0.0011, 0.0355, 0.8487], ["O", 0.4857, 0.9939, 0.6314], ["O", 0.2826, 0.6393, 0.6284], ["Y", 0.9285, 0.4603, 0.78], ["N", 0.3457, 0.3338, 0.9727], ["O", 0.8397, 0.7991, 0.8099], ["Y", 0.7995, 0.9364, 0.7103], ["O", 0.8492, 0.071, 0.9064], ["O", 0.964, 0.9543, 0.6335], ["Y", 0.3255, 0.5032, 0.8387], ["O", 0.5665, 0.1072, 0.8017], ["N", 0.279, 0.3259, 0.6855], ["Y", 0.939, 0.6349, 0.9361], ["O", 0.9341, 0.1391, 0.6918], ["O", 0.3077, 0.8302, 0.8132], ["N", 0.8831, 0.6553, 0.8605], ["O", 0.6512, 0.9804, 0.854], ["Y", 0.9308, 0.3247, 0.9297], ["Y", 0.9733, 0.8698, 0.7706], ["N", 0.8833, 0.1837, 0.7984], ["N", 0.5096, 0.548, 0.6386], ["Y", 0.4574, 0.8384, 0.7189], ["Y", 0.2179, 0.4714, 0.6589], ["Sc", 0.0027, 0.8069, 0.666], ["O", 0.4629, 0.179, 0.6889], ["O", 0.3681, 0.6394, 0.9593], ["Sc", 0.1059, 0.6662, 0.7289], ["Y", 0.7353, 0.5704, 0.821], ["O", 0.7479, 0.3194, 0.6931], ["Y", 0.6381, 0.0486, 0.8998], ["O", 0.6957, 0.2257, 0.928], ["Y", 0.8023, 0.6277, 0.7228], ["O", 0.0568, 0.0386, 0.9597], ["Y", 0.0861, 0.136, 0.6605], ["O", 0.9072, 0.3074, 0.8702], ["Sc", 0.6066, 0.7129, 0.7752], ["O", 0.1375, 0.8089, 0.954], ["O", 0.6261, 0.5334, 0.7798], ["Y", 0.4033, 0.5098, 0.7156], ["Y", 0.0107, 0.5316, 0.8578], ["O", 0.7577, 0.3186, 0.75], ["Y", 0.2504, 0.1554, 0.7189], ["O", 0.3167, 0.1613, 0.634], ["Y", 0.6182, 0.1362, 0.6665], ["Y", 0.0365, 0.8576, 0.8432], ["O", 0.1229, 0.5223, 0.8149], ["Y", 0.4557, 0.7932, 0.6527], ["O", 0.4255, 0.1797, 0.7519], ["O", 0.1259, 0.2965, 0.6289], ["O", 0.1308, 0.3205, 0.9175], ["O", 0.8372, 0.6563, 0.6354], ["Sc", 0.1956, 0.1629, 0.8259], ["O", 0.4129, 0.8775, 0.9066], ["O", 0.3259, 0.6367, 0.6921], ["O", 0.1603, 0.8357, 0.6352], ["Y", 0.3514, 0.0082, 0.7874], ["Y", 0.5868, 0.6525, 0.9469], ["O", 0.2184, 0.9101, 0.8701], ["Sc", 0.5947, 0.2841, 0.7228], ["O", 0.4205, 0.9277, 0.6817], ["O", 0.6044, 0.8011, 0.6862], ["O", 0.2993, 0.8288, 0.7507], ["O", 0.2473, 0.2898, 0.861], ["Y", 0.8628, 0.4815, 0.6595], ["N", 0.6818, 0.865, 0.9606], ["Y", 0.395, 0.8757, 0.854], ["O", 0.9, 0.1698, 0.9616], ["Y", 0.5635, 0.3116, 0.9377], ["O", 0.5035, 0.6403, 0.9057], ["N", 0.6617, 0.3153, 0.6376], ["N", 0.9757, 0.6412, 0.6952], ["O", 0.0055, 0.4106, 0.6686], ["Y", 0.6998, 0.1037, 0.7693], ["Sc", 0.8626, 0.9748, 0.9412], ["Y", 0.4326, 0.3455, 0.7814], ["O", 0.3029, 0.3491, 0.7477], ["O", 0.8102, 0.7458, 0.9251], ["Sc", 0.2141, 0.2219, 0.9399], ["O", 0.6671, 0.0303, 0.7245], ["Sc", 0.6949, 0.7262, 0.6526], ["O", 0.6598, 0.8593, 0.6303], ["Y", 0.2851, 0.664, 0.7832], ["O", 0.0556, 0.0764, 0.748], ["N", 0.0845, 0.4684, 0.7469], ["Y", 0.9311, 0.3215, 0.7099], ["Y", 0.3045, 0.6377, 0.9133], ["O", 0.048, 0.5627, 0.9074], ["O", 0.4437, 0.6336, 0.8054], ["O", 0.9639, 0.4809, 0.9621], ["Y", 0.7971, 0.9744, 0.8217], ["O", 0.143, 0.9801, 0.8029], ["N", 0.3441, 0.1703, 0.918], ["Y", 0.4475, 0.2793, 0.8708], ["O", 0.454, 0.6762, 0.7483], ["O", 0.5451, 0.143, 0.8693], ["Sc", 0.3036, 0.9982, 0.6598], ["O", 0.2786, 0.6407, 0.8662], ["Y", 0.6909, 0.6346, 0.885], ["Y", 0.2599, 0.9436, 0.9149], ["O", 0.6591, 0.9028, 0.7864], ["N", 0.9698, 0.6679, 0.7589], ["O", 0.8263, 0.7768, 0.6869], ["N", 0.7022, 0.5033, 0.9681], ["O", 0.5854, 0.4571, 0.7115], ["N", 0.1485, 0.9913, 0.6845], ["Y", 0.0258, 0.2033, 0.8779], ["O", 0.549, 0.5017, 0.8486], ["O", 0.2388, 0.3274, 0.8036], ["O", 0.7777, 0.7912, 0.7457]]}, "definitions": "The barrier for holes is the channel's valence edge less the insulator's, and that for electrons is the insulator's conduction edge less the channel's. By our own rule, the glass's valence edge passes over one filled level for every 20 anions, which in oxides usually puts it 0.2 to 0.7 eV under the highest, and with nitrogen can put it further. Its conduction edge passes over up to as many empty levels that are spread over fewer than ten atoms.", "run_times": ["r²SCAN and HSE06 on the channel's crystal (4 atoms): 11 s on 16 vCPUs (Intel Xeon).", "melt, quench and vibrations of the glass with PET-MAD, 6 runs (104 atoms): 1,548 to 1,673 s each on 4 vCPUs (AMD EPYC).", "r²SCAN relaxation of the glass in the DFT code, 6 runs (104 atoms): 219 to 1,127 s each on 16 vCPUs (Intel Xeon).", "levels of the glass in the DFT code, once with HSE06 and twice with dielectric-dependent PBE0, 6 runs (104 atoms): 398 to 725 s each on 16 vCPUs (Intel Xeon).", "melt and quench of the insulator on the channel with PET-MAD, 10 runs (283 atoms): 1,204 to 2,532 s each on 16 vCPUs (AMD EPYC).", "r²SCAN relaxation of the stack in the DFT code, 10 runs (373 atoms): 457 to 1,214 s each on 16 vCPUs (Intel Xeon)."]}